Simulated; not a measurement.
{"formula": "Ce5AgSn3", "space_group": "P6_3/mcm", "property": "a calculation that gave no result", "of": {"calculation": "a slab", "settings": {"faces": 3, "most_electrons": 2100, "hybrid_electrons": 1200, "states": true, "thickness": 12, "hybrid": false}, "face": "(1 0 -1 0)", "cut": "1 of 2"}, "method": {"name": "a slab, for the crystal as relaxed in r²SCAN", "program": "dft"}, "notes": ["The remaining notes are on the crystal's structure and ground state.", "r²SCAN leaves the 4f electron of trivalent Ce at the Fermi level, which can make an insulator a metal. A partly filled 4f shell has several states in r²SCAN, and a calculation can end in one that is up to 0.1 eV per atom above the lowest.", "r²SCAN can give a metal moments that are too large, or that the real one lacks, and can choose the wrong order."], "caution": "Some of these results are doubtful; see the notes after them.", "structure": {"cell": {"a": 9.652, "c": 6.619}, "sites": [["Ce", "4d", "1/3", "2/3", 0], ["Ce", "6g", 0.2831, 0, 0.25], ["Ag", "2b", 0, 0, 0], ["Sn", "6g", 0.6283, 0, 0.25]], "relaxed_in": "r²SCAN", "starting_structure": "a calculated one from the Materials Project"}, "ground_state": {"method": "r²SCAN", "program": "dft", "energy_above_hull_meV_per_atom": 14, "magnetic_order": "ferromagnetic"}, "notes_on_the_results": {"notes": ["Those differ slightly, which adds to the error of any difference between the runs, and can by itself fail a check.", "The slab of (1 0 -1 0) gave no values. A run needed more time or memory than it was given."]}, "run_times": {"this_calculation": ["The learned potential PET-OMat, first guess at the structure, which DFT may not use (18 atoms): 8 s on 4 vCPUs (AMD EPYC).", "The learned potential PET-OMat, screening and relaxations of candidate slabs, 4 runs (at most 96 atoms): from 2.0 min (1 face) to 5.8 min (11 faces) on 16 vCPUs, summing to 13 min.", "r²SCAN relaxation in a fixed cell, 2 runs (36 atoms, 16 k-points, spin-polarised, cell with vacuum): 47 min (14 steps) and 82 min (50 steps) on 16 vCPUs.", "r²SCAN relaxation in a fixed cell (72 atoms, 12 k-points, spin-polarised, cell with vacuum, 16 steps): 50 min on 32 vCPUs (Intel Xeon).", "r²SCAN single point, 3 runs (spin-polarised): from 7.9 min (18 atoms, 390 k-points) to 32 min (36 atoms, 30 k-points, cell with vacuum) on 16 vCPUs, summing to 69 min.", "r²SCAN single point (72 atoms, 24 k-points, spin-polarised, cell with vacuum): 67 min on 32 vCPUs (Intel Xeon).", "r²SCAN relaxation in a fixed cell, unfinished (72 atoms, 12 k-points, spin-polarised, cell with vacuum): 5.2 h on 32 vCPUs (AMD EPYC).", "r²SCAN relaxation in a fixed cell, with its SCF unconverged, 2 runs (72 atoms, 8 k-points, spin-polarised, cell with vacuum): 2.3 to 4.9 h each on 32 vCPUs.", "r²SCAN relaxation in a fixed cell, with its SCF unconverged, 4 runs (36 atoms, spin-polarised, cell with vacuum): from 27 min (16 k-points) to 82 min (24 k-points, 2 steps) on 16 vCPUs, summing to 3.9 h.", "r²SCAN relaxation in a fixed cell, out of memory, 2 runs (spin-polarised, cell with vacuum): 2 s (36 atoms, 24 k-points) and 7 s (72 atoms, 8 k-points) on 32 vCPUs.", "r²SCAN relaxation in a fixed cell, 2 runs (36 atoms, spin-polarised, cell with vacuum): 3.7 h (24 k-points, 7 steps) and 3.9 h (16 k-points, 13 steps) on 32 vCPUs (Intel Xeon).", "r²SCAN single point, with its SCF unconverged, 2 runs (36 atoms, spin-polarised, cell with vacuum): 40 min (36 k-points) and 1.9 h (54 k-points) on 16 vCPUs.", "r²SCAN single point, 3 runs (36 atoms, spin-polarised): from 67 min (240 k-points) to 2.9 h (36 k-points, cell with vacuum) on 32 vCPUs (Intel Xeon), summing to 6.8 h.", "r²SCAN single point, 2 runs (18 atoms, spin-polarised): 11 min (360 k-points) and 41 min (432 k-points) on 16 vCPUs (Intel Xeon).", "Together these used 1092 vCPU-hours."]}}